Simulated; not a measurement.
{"material": "amorphous SiO₂/largely crystalline HfO₂ with an oxide layer of 50% Tm and 50% Zr", "family": "dipole layers between amorphous silica and largely crystalline hafnia", "design": {"dopant": "Tm", "codopant": "Zr", "share": 50}, "added_cations_1e14_per_cm2": {"Tm": 3.63, "Zr": 3.63}, "method": "Learned potentials made this structure. NEP89 quenched the two films, and PET-MAD relaxed them, and then, with every mass set to 25 u, melted the middle of the stack at 5000 K, held it at 3200 K for 4.5 ps, cooled it to 1400 K in 9 ps and then to 100 K, and relaxed it. r²SCAN in our DFT code at 500 eV (PAW, Γ point, dipole correction) then relaxed it for up to 12 steps, towards 0.12 eV/Å. Atoms tagged 0 stayed where the potentials put them, and those tagged 2 moved as one body. The undoped stacks' and crystalline oxides' values were calculated beforehand in our DFT code, with the same PAW files. A threshold shift is the vacuum step of a blank, which is the same stack with a layer of HfO₂, less this stack's. The learned potential is poor for open 4f shells, so it melted Lu in place of Tm, and only the DFT relaxation tells the two apart. There Tm is trivalent, with its 4f electrons held in the core, so their levels are left out of the gap.", "check_against_measurements": "This method missed its check: for six elements, differences between mean shifts were 0.32 V off, where 0.25 was allowed and predicting no change gives 0.44. That supports a large change's direction, and not its size. The other quantities are unchecked. No measured shift was compared for Tm. No measured shift was compared for Zr.", "limits": "There is no silicon channel, gate metal or fixed charge, and the layer was put at the interface by hand. The potentials have no explicit long-range electrostatics. PET-MAD's energies favour large dipoles more than r²SCAN's do, so it probably exaggerates differences between layers. The slab's free faces can set its gap. The melt's height is fixed by an assumed volume for each oxide, which the added thickness mostly repeats.", "note": "This is one small glass. Its step scatters from glass to glass by 0.6 to 1.2 V, depending on the layer, so only the mean of many is a prediction. A state's shares are as our DFT code divides it among the atoms, and another division would give other shares.", "caution": "Some of these results are doubtful; see the notes after them.", "zero_of_the_shifts": "The blank only adds HfO₂ to HfO₂, which should shift nothing, yet its vacuum step lies 0.26 ± 0.05 V from that of the stack with no layer, for an unknown cause. So the zero of these shifts is unsure by about that much, and those from the blank were mostly more negative than the measured ones. This layer's mean shift is negative from the blank and positive from the stack with no layer, so the calculation doesn't show which way it moves a threshold.", "threshold_shift_of_all_cells_V": {"mean": -0.135, "standard_error": 0.071, "cells": 128, "mean_from_the_stack_with_no_layer": 0.13}, "r2SCAN": {"vacuum_step_hafnia_less_silica_eV": -1.924, "slab_gap_eV": 4.254, "highest_filled_state_shares": {"Si": 0.03, "O": 0.94, "Hf": 0.0, "Zr": 0.01, "Tm": 0.02}, "lowest_empty_state_shares": {"Si": 0.02, "O": 0.35, "Hf": 0.21, "Zr": 0.4, "Tm": 0.02}, "threshold_shift_V": 0.23, "largest_force_left_eV_per_angstrom": 0.117, "dopants": {"Tm": {"effective_coordination_number": 5.27, "oxygen_bond_angstrom": 2.205, "share_of_its_oxygens_on_Si": 0.4, "share_of_its_oxygens_on_Hf": 0.7}, "Zr": {"effective_coordination_number": 5.79, "oxygen_bond_angstrom": 2.111, "share_of_its_oxygens_on_Si": 0.41, "share_of_its_oxygens_on_Hf": 0.73}}, "Si_O_Si_bridges": 40, "oxygens_on_one_Si": 16, "O_O_bonds": 0}, "structure_from_the_learned_potentials": {"cell_angstrom": [10.5, 10.5, 29.0], "elements": "Si O O O O O Si O O O O O Si Si O Si O O O Si O O O Si O Si Si Si O O Si Si O Si Si Si O O O Si Si O Si O O Si O O O O O Si O Si O O O O Si O Si O Si O O O O O O O O O O O O O O O Hf Hf O O O O O Hf Hf Hf Hf O O O O O O O Hf O Hf Hf O Hf O Hf Hf O O O O O Hf O O O O O O Hf O O O Hf O O Hf Hf O Hf O O Hf O Hf Hf O Hf O O O O O O Hf Hf Zr Tm O Tm O O O O Tm Zr Tm O O O O Zr O O Zr O O O", "tags": "1101111100111111100001001000011101100010000010000010101010100010111001111112221212212121112122112122222122211121121221121211111222122122111222111111111111111111111111", "positions_angstrom": [[9.863, 1.284, 11.58], [1.932, 3.934, 12.379], [5.498, 1.942, 7.837], [4.841, 8.278, 11.978], [6.713, 1.056, 16.176], [3.509, 8.1, 9.757], [2.532, 6.868, 9.471], [3.506, 0.826, 12.488], [8.62, 5.064, 6.737], [3.021, 6.167, 8.043], [1.806, 9.505, 13.76], [8.275, 1.233, 11.393], [4.837, 8.706, 10.443], [7.036, 1.208, 12.427], [4.186, 5.08, 12.788], [5.708, 5.556, 13.02], [6.321, 5.616, 11.523], [2.45, 4.68, 5.834], [6.457, 4.384, 8.066], [3.416, 8.642, 6.298], [3.221, 0.674, 7.477], [8.105, 5.77, 9.41], [1.993, 8.897, 7.094], [6.089, 3.212, 7.015], [1.509, 2.035, 14.319], [8.752, 9.887, 7.359], [2.376, 6.126, 6.528], [6.188, 8.374, 7.849], [5.011, 3.895, 6.011], [3.714, 1.937, 9.97], [2.676, 5.362, 12.344], [4.408, 1.117, 11.193], [9.232, 0.253, 6.06], [7.87, 5.972, 11.026], [0.936, 3.189, 13.39], [0.744, 7.982, 7.621], [3.233, 3.182, 7.83], [9.786, 8.64, 7.532], [1.058, 7.486, 9.149], [7.53, 5.58, 7.853], [8.826, 3.444, 6.638], [0.48, 1.343, 7.677], [0.002, 1.269, 6.118], [3.533, 9.895, 5.268], [2.486, 5.991, 10.864], [3.462, 3.5, 6.23], [7.404, 2.807, 6.167], [4.726, 8.61, 7.231], [8.807, 0.345, 8.678], [3.287, 2.171, 5.324], [8.142, 7.46, 11.528], [3.953, 1.818, 8.379], [10.488, 10.367, 12.026], [2.821, 0.724, 5.871], [2.222, 6.414, 13.6], [9.991, 2.781, 5.711], [5.749, 1.887, 11.707], [9.069, 2.975, 8.18], [1.821, 6.471, 15.259], [6.768, 6.92, 7.431], [9.789, 1.638, 8.738], [0.836, 6.633, 6.69], [0.195, 9.67, 13.498], [7.237, 9.408, 7.185], [4.83, 10.309, 10.357], [10.473, 1.782, 10.18], [10.138, 2.533, 12.626], [3.229, 7.18, 5.617], [1.272, 0.677, 5.357], [8.678, 4.917, 12.038], [0.237, 6.586, 15.615], [6.092, 8.341, 9.465], [8.804, 7.221, 17.7], [8.936, 8.943, 20.067], [6.498, 3.544, 16.919], [10.167, 5.443, 23.683], [2.11, 5.449, 23.722], [7.678, 3.701, 21.914], [6.072, 2.704, 15.174], [0.962, 0.194, 23.303], [2.115, 0.554, 16.384], [10.204, 3.693, 21.726], [2.111, 8.943, 23.722], [2.089, 5.102, 16.081], [4.911, 5.455, 23.664], [9.444, 8.108, 15.922], [3.542, 8.948, 22.188], [10.122, 3.77, 19.594], [2.148, 9.126, 17.642], [4.192, 9.001, 20.101], [4.913, 1.954, 23.666], [3.052, 7.292, 18.295], [10.204, 7.195, 21.726], [4.953, 7.2, 21.706], [0.835, 8.49, 19.089], [1.526, 3.31, 19.395], [8.795, 5.451, 22.21], [0.306, 9.288, 16.66], [8.794, 1.951, 22.21], [0.962, 7.196, 23.305], [7.68, 7.203, 21.915], [6.203, 0.203, 23.298], [4.912, 8.952, 23.662], [2.535, 1.926, 18.159], [0.963, 3.695, 23.305], [2.424, 0.195, 21.904], [4.952, 3.698, 21.709], [6.756, 10.26, 12.99], [9.029, 5.453, 20.141], [1.406, 0.392, 18.899], [6.204, 3.702, 23.297], [6.453, 4.451, 13.987], [6.054, 5.458, 19.094], [7.352, 5.453, 23.727], [3.781, 1.886, 20.007], [2.426, 3.698, 21.907], [10.167, 8.951, 23.682], [10.369, 4.447, 16.327], [2.636, 7.773, 15.759], [2.113, 1.944, 23.722], [6.666, 10.416, 18.414], [6.204, 7.203, 23.294], [0.306, 5.454, 18.314], [8.846, 3.762, 17.973], [6.02, 9.546, 16.616], [9.857, 7.208, 19.43], [9.297, 0.712, 17.739], [3.543, 1.948, 22.19], [7.354, 1.954, 23.732], [7.676, 0.204, 21.916], [5.035, 3.771, 19.568], [7.351, 8.954, 23.728], [3.542, 5.45, 22.19], [10.076, 0.049, 19.551], [2.423, 7.198, 21.903], [8.794, 8.954, 22.209], [6.323, 2.21, 19.44], [5.758, 6.937, 13.912], [3.835, 3.534, 17.98], [4.951, 0.201, 21.709], [10.171, 1.945, 23.679], [10.202, 0.191, 21.723], [4.735, 7.185, 19.368], [5.078, 0.294, 19.595], [8.611, 4.012, 13.791], [2.406, 5.176, 18.258], [4.54, 9.728, 15.137], [7.402, 8.346, 13.224], [0.991, 2.827, 17.03], [9.216, 1.908, 20.021], [7.524, 8.708, 15.579], [3.908, 0.047, 17.974], [7.456, 5.446, 17.462], [7.582, 1.9, 17.865], [3.833, 8.17, 13.833], [4.243, 2.245, 15.019], [9.961, 0.224, 14.496], [0.197, 4.374, 14.216], [5.695, 7.902, 17.744], [0.065, 1.131, 16.111], [8.542, 5.233, 15.54], [7.456, 2.22, 13.658], [3.105, 0.729, 14.466], [9.336, 2.731, 15.588], [9.713, 8.375, 13.816], [3.686, 5.4, 20.055]]}, "structure_after_r2SCAN": {"cell_angstrom": [10.5, 10.5, 29.0], "elements": "Si O O O O O Si O O O O O Si Si O Si O O O Si O O O Si O Si Si Si O O Si Si O Si Si Si O O O Si Si O Si O O Si O O O O O Si O Si O O O O Si O Si O Si O O O O O O O O O O O O O O O Hf Hf O O O O O Hf Hf Hf Hf O O O O O O O Hf O Hf Hf O Hf O Hf Hf O O O O O Hf O O O O O O Hf O O O Hf O O Hf Hf O Hf O O Hf O Hf Hf O Hf O O O O O O Hf Hf Zr Tm O Tm O O O O Tm Zr Tm O O O O Zr O O Zr O O O", "tags": "1101111100111111100001001000011101100010000010000010101010100010111001111112221212212121112122112122222122211121121221121211111222122122111222111111111111111111111111", "positions_angstrom": [[9.935, 1.178, 11.49], [1.987, 3.733, 12.274], [5.498, 1.942, 7.837], [5.079, 8.32, 11.951], [6.809, 0.977, 16.012], [3.535, 7.976, 9.897], [2.515, 6.822, 9.461], [3.618, 0.868, 12.416], [8.62, 5.064, 6.737], [3.021, 6.167, 8.043], [2.008, 9.468, 13.574], [8.358, 1.085, 11.289], [4.874, 8.699, 10.412], [7.104, 1.155, 12.296], [4.237, 4.894, 12.5], [5.697, 5.437, 12.911], [6.419, 5.725, 11.497], [2.45, 4.68, 5.834], [6.457, 4.384, 8.066], [3.416, 8.642, 6.298], [3.221, 0.674, 7.477], [8.158, 5.792, 9.369], [1.993, 8.897, 7.094], [6.089, 3.212, 7.015], [1.558, 1.831, 14.205], [8.752, 9.887, 7.359], [2.376, 6.126, 6.528], [6.188, 8.374, 7.849], [5.011, 3.895, 6.011], [3.718, 1.985, 9.958], [2.695, 5.176, 12.195], [4.469, 1.127, 11.099], [9.232, 0.253, 6.06], [7.98, 6.007, 10.975], [0.998, 3.012, 13.3], [0.744, 7.982, 7.621], [3.233, 3.182, 7.83], [9.786, 8.64, 7.532], [1.074, 7.51, 9.154], [7.53, 5.58, 7.853], [8.826, 3.444, 6.638], [0.48, 1.343, 7.677], [0.002, 1.269, 6.118], [3.533, 9.895, 5.268], [2.408, 5.83, 10.756], [3.462, 3.5, 6.23], [7.404, 2.807, 6.167], [4.726, 8.61, 7.231], [8.807, 0.345, 8.678], [3.287, 2.171, 5.324], [8.288, 7.479, 11.495], [3.953, 1.818, 8.379], [10.646, 10.293, 11.886], [2.821, 0.724, 5.871], [2.279, 6.239, 13.438], [9.991, 2.781, 5.711], [5.869, 1.847, 11.504], [9.069, 2.975, 8.18], [1.869, 6.309, 15.086], [6.768, 6.92, 7.431], [9.789, 1.638, 8.738], [0.836, 6.633, 6.69], [0.394, 9.508, 13.295], [7.237, 9.408, 7.185], [4.738, 10.286, 10.246], [10.536, 1.786, 10.141], [10.162, 2.392, 12.576], [3.229, 7.18, 5.617], [1.272, 0.677, 5.357], [8.765, 4.881, 11.907], [0.308, 6.448, 15.494], [6.129, 8.346, 9.459], [9.022, 7.121, 17.382], [9.218, 8.802, 19.787], [6.652, 3.544, 16.754], [10.515, 5.293, 23.393], [2.458, 5.299, 23.432], [8.026, 3.551, 21.624], [6.167, 2.652, 15.071], [1.31, 0.044, 23.013], [2.365, 0.493, 16.265], [10.552, 3.543, 21.436], [2.459, 8.792, 23.432], [2.228, 4.952, 15.862], [5.259, 5.305, 23.374], [9.664, 8.156, 15.574], [3.89, 8.798, 21.898], [10.373, 3.644, 19.333], [2.416, 8.97, 17.422], [4.509, 8.844, 19.836], [5.261, 1.804, 23.376], [3.36, 7.152, 18.04], [10.552, 7.045, 21.436], [5.3, 7.05, 21.416], [1.102, 8.317, 18.847], [1.819, 3.252, 19.179], [9.143, 5.301, 21.92], [0.562, 9.209, 16.489], [9.142, 1.801, 21.92], [1.31, 7.046, 23.015], [8.028, 7.053, 21.625], [6.551, 0.053, 23.008], [5.259, 8.802, 23.372], [2.709, 1.885, 17.975], [1.311, 3.544, 23.015], [2.772, 0.045, 21.614], [5.3, 3.548, 21.42], [6.768, 10.253, 12.912], [9.328, 5.322, 19.888], [1.761, 0.231, 18.722], [6.552, 3.552, 23.007], [6.491, 4.348, 13.82], [6.382, 5.349, 18.874], [7.699, 5.303, 23.437], [4.085, 1.722, 19.676], [2.774, 3.548, 21.618], [10.515, 8.801, 23.392], [10.408, 4.324, 16.213], [2.683, 7.626, 15.571], [2.461, 1.794, 23.432], [6.964, 10.147, 18.17], [6.552, 7.052, 23.004], [0.556, 5.333, 18.084], [9.048, 3.68, 17.766], [6.159, 9.433, 16.433], [10.077, 7.054, 19.092], [9.54, 0.556, 17.521], [3.891, 1.797, 21.9], [7.702, 1.804, 23.442], [8.024, 0.054, 21.626], [5.381, 3.628, 19.216], [7.699, 8.804, 23.438], [3.89, 5.3, 21.9], [10.392, -0.129, 19.285], [2.771, 7.048, 21.613], [9.142, 8.803, 21.919], [6.619, 2.032, 19.114], [5.595, 6.752, 13.876], [4.072, 3.419, 17.702], [5.299, 0.051, 21.419], [10.519, 1.795, 23.389], [10.55, 0.041, 21.433], [5.025, 7.022, 19.123], [5.391, 0.128, 19.294], [8.694, 3.916, 13.606], [2.662, 5.073, 17.994], [4.666, 9.591, 14.898], [7.121, 8.251, 13.025], [1.091, 2.704, 16.897], [9.54, 1.762, 19.749], [7.658, 8.54, 15.282], [4.353, -0.382, 17.609], [7.352, 5.736, 16.985], [7.926, 1.863, 17.554], [3.782, 8.076, 13.675], [4.329, 2.244, 14.916], [10.043, -0.131, 14.41], [0.272, 4.191, 14.126], [6.019, 7.556, 17.386], [0.273, 0.975, 15.917], [8.619, 5.068, 15.297], [7.53, 2.16, 13.517], [3.314, 0.658, 14.372], [9.386, 2.496, 15.531], [10.148, 8.1, 13.571], [4.015, 5.254, 19.763]]}, "notes_on_the_results": {"known_limit": "Where our DFT code holds a lanthanide's 4f shell in the core, it uses pslibrary's PAW files with an added f projector. That projector was set by agreement with VASP, so a repeat in VASP isn't wholly independent. "}, "run_times": ["melt and quench of 2 cells with the learned potential PET-MAD, 64 runs (166 atoms): 2,627 to 6,850 s each on 4 vCPUs (AMD EPYC, Intel Xeon).", "r²SCAN relaxation in our DFT code, 128 runs (166 atoms): 137 to 1,995 s each on 16 vCPUs (AMD EPYC, Intel Xeon).", "HSE06 single point in our DFT code, 4 runs (166 atoms): 693 to 1,357 s each on 16 vCPUs (AMD EPYC, Intel Xeon)."]}